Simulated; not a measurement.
{"film": "TiSi2", "face": "C49-TiSi₂(021)", "precursor": "TiI4", "co_reactants": ["SiH2Cl2"], "about": "A calculated cycle of thermal atomic layer deposition (ALD), in growth on one face of the film itself, so it says nothing of nucleation on another material. Its values are calculated, and use a measurement only where they say so. The precursor and the process may never have been tried, and volatility wasn't calculated. * marks an adsorbed species, (g) a gas and (s) a solid. Formulas show which atoms are joined, and no multiple bonds.", "caveat": "In rev-vdW-DF2's tests of this slab with Cl, CO and an adatom, a finer k-mesh than the energies' moved an energy of adsorption by up to 0.010 eV (0.7%), a wider cell (where the site was the same) by 0.01 eV (0.8%), and more held layers by 0.04 eV (3.3%), where the percentages are of those energies' mean size. By rev-vdW-DF2's static energies this ending would take up more Si even at the film's Si-poor limit, so a lone fragment here binds to a face that would probably be partly covered. The solid TiSi2 of a cycle's reactions is the usual form, against which this one's static energy is -0.015 eV an atom in rev-vdW-DF2. The film is taken to be this form of the crystal, though it may grow in another, or be amorphous.", "series": ["Thermal ALD on C49-TiSi₂(021) with SiH2Cl2, in which the metal's precursor changes", "Thermal ALD on C49-TiSi₂(021) from TiI4, in which the co-reactant changes", "Thermal ALD from TiI4 and SiH2Cl2, in which the film or its face changes"], "conditions": "TiI4 at 10 Pa for 2 s, then SiH2Cl2 at 100 Pa for 10 s, each followed by 5 s in vacuum.", "method": {"slab": "The slab was cut from the crystal at rev-vdW-DF2's lattice (a = 3.537, b = 13.585, c = 3.572 Å), and is 8.6 Å thick, with its lowest 56% of atoms held and Si outermost. In rev-vdW-DF2 it had the lowest surface energy, by only 0.1%, of 34 endings of 9 low-index faces that aren't polar, each in its smallest cell, at chemical potentials midway between those of the film's equilibria with its two neighbouring solids.", "dft": "Plane-wave PAW DFT in our DFT code. Each adsorbed fragment and each step was calculated alone on a slab about 11 to 14 Å wide. Learned potentials proposed poses and paths, and rev-vdW-DF2 gave the structures and the adsorbates' harmonic vibrations. r²SCAN+rVV10, optB88-vdW and RPBE are single points on those. optB88-vdW is close kin to rev-vdW-DF2, so their agreement shows little. RPBE has no dispersion, and can leave a molecule unbound on those structures, which acts as a false barrier to its landing, so its kinetics means little for bulky precursors.", "network": "The steps were listed by rule: the loss of each ligand, the scissions of small fragments, chosen transfers of H and of ligands, and the ways to volatile products. A step outside that list may be faster. A metal complex or silane that any of our cycles doses is taken only in the pose in which it lands, even where a step makes it on the face. Some have a form that is lower by 0.2 to about 2 eV, so such a step can be far too slow.", "rates": "Harmonic transition-state theory, on the adsorbates' own modes less a saddle's lowest, with those under 50 cm⁻¹ raised to that, and ideal gases with their full entropy. There's no tunnelling, and equivalent paths count once. Diffusion and a molecule's landing in its adsorbed state are assumed to have no barrier. An atom joins or leaves a solid, with no barrier, as a bare adatom. On a flat face a lone one usually lies well above the solid, so the last ligand may leave more easily at a real step or island. A metal atom can also do so with one of the face's O, as at a kink, and in a further run with one halogen. Either can give etching, which may or may not be real. Where DFT's layers of a compound film's own elements, or of Al or Zn, gather into islands, atoms also pass straight between those and the solids, which can speed etching as well as growth, though a step's values are a lone adatom's. Other atoms first have to leave theirs.", "simulation": "Our own mean-field rate equations, with 15 sites a nm² and nothing fitted to measurements, ran from the clean face for up to 100 cycles. Residues can go on building up for thousands, so even a growth that isn't marked as still changing may later fall, or stop. By-products never return, one with a metal, Si or B but no C or H leaves no faster than its vapour pressure in that functional allows (where it isn't also a reactant, and the calculated solids and 100 Pa of O2 can make it up; RPBE's is often many powers of ten above the others', and can give false etching), and the face keeps its structure. In a cycle, residues stay on top and block the face, and a solid that their chemical potentials favour is only noted. The precursor was also run by itself, on the steps that all its cycles on this face share, and once more with its metal's carbides, nitrides, oxides and phosphides free to grow and one atomic layer of the film within reach. Any carbon of its own can also become graphite, with no barrier, in a third such run, and in no other. In those three its own O, and its N except on a nitride, are crowded as its other fragments are. No other solid has a surface of its own, so the model can miss the growth of an oxide that ends a real window. The cycles ended sooner only where they repeated exactly, or were very slow to integrate. Any others are marked as still changing if their deposit varied by over 5% plus 0.005 atoms a nm² in the last 30, unless they swing. A swing's mean can depend on the time steps. The metal and each calculated compound of the film's two elements can grow, with no barrier to nucleation or to mixing, though a bare metal atom reaches a compound only through its pure solid, and one atomic layer of the earlier film can react in each cycle, or in the whole of a reactant's run by itself. Many windows rest on that depth. Si or B that nothing takes up stays adsorbed, so its dose limits itself by assumption. Bare foreign adatoms that are under 1e-20 a site name no solid, unless the face also holds islands of them, or bare carbon chains. A gas whose solids weren't calculated is assumed to have another halide's vapour pressure: TiI3 takes TiBr3's. In rev-vdW-DF2 at 300 °C, 37 pairs of one metal's like chlorides, bromides and iodides, of which at least one was under 100 Pa, differed by a mean 0.8 powers of ten (6% of the free energy of vaporisation), and Mo's and Rh's fluorides by up to 4.", "crowding": "A fragment's binding weakens as in DFT's layers of it, or of one with the same two or more atoms other than H, and steeply beyond the densest, which a small cell can make too sharp for a large ligand. Any other, and NH3, is raised by the layer's spreading pressure times its van der Waals footprint, and if it's volatile by at most its binding. Any attraction in DFT's layers is left out, unless single atoms gather into islands. A gas with a calculated vapour pressure counts as volatile above 1e-4 Pa, a sharp switch that can itself start or stop the growth. Only this cycle's own layers lend their curves, so another cycle on this face may crowd the same fragment differently. A molecule that may lie on top of the layer takes almost no room, so one that evaporates slowly can pile up past a layer. A metal complex's saddle is raised as its reactants are, and any other by the mean of its two sides. There are no hydrogen bonds between unlike species, so NH3 and H2O are hindered too much. In 5678 of our rev-vdW-DF2 calculations of a fragment or a saddle in a layer of another, made after this rule was chosen, the mean rise was 0.52 eV, and 0.80 eV by this rule, whose mean error was 0.50 eV (77% of the rises' mean size). 40% of those layers were of O, CO, Cl or F, and 75% on pure metals. A full layer can jam, since a step's products need their whole size in it, which can give a false lack of growth. Growth can be very sensitive to those sizes: making one residue 7% smaller cut one cycle's a hundredfold, and giving fragments that differ only in H their own sizes, in place of one, moved some onsets by over 200 K, in several functionals alike. The model also assumes that H crowds only H, that bare metal atoms crowd only each other, that a co-reactant's own O, N, halogen, Si, B, Al or Zn species crowd only each other (but for O beside a halide or oxide precursor), and that all the rest crowd each other. In DFT's layers those groups do crowd each other. The assumption stands in for a real layer's defects and for reactions on top of it, so the groups' amounts can add up to more than a real face holds. One further run has a single group."}, "checks_against_measurements": ["This model missed our pass mark against published processes (70% of each outcome right, and temperatures within 50 K, better than guessing their median and 75% in order). So did an earlier version, whose cases guided its changes. It ran at its own doses, on flat faces, and is fitted to no case, but wasn't built blind to any. Growth counted, self-limited or not, at any temperature that the paper tried, unless one foreign solid stayed favoured. The figures are rev-vdW-DF2's. Its new cases are too few for a pass. Of 6 processes that grew the metal, it grew it in 3, but all of those are just old cases with one more dose. In 6 that grew an oxide or a nitride, it grew no metal, but nothing else either. For 7 precursors, its temperatures of decomposition were a mean 219 K from the published ones (42% of the absolute temperature; +162 K with its sign), or 120 K (23%; +40 K) if their carbon can become graphite, against 85 K for guessing their median. Many of the published ones are only upper bounds, and one is disputed. On the old cases, which are no test of the changes, it grew the metal in 19 of the 24 that did (RPBE in 4, and rev-vdW-DF2 in 2 if every adsorbate crowds every other), and wrongly in 3 of the 11 that didn't. It was off by 78 K (16%; +58 K) in 18 lowest reported temperatures of growth, against 47 K for guessing, and by 267 K (50%; +255 K) in 8 of decomposition, or 126 K (24%; +37 K) with graphite, against 86 K. Temperatures outside 50 to 650 °C count as those ends, and without graphite 9 of the 15 precursors didn't decompose below 650 °C. Most of the processes that grew the metal burn the ligands of Ru, Rh or Ir, and none confirms the model's growth from a chloride, or of a silicide or an aluminide.", "The model also missed our pass mark on published processes for Co, Cu, Ni, Pt, W and four nitrides, with no silicide or aluminide among them. They were listed beforehand, but the model was then changed after runs on closely related cycles, and a few weren't calculated. In rev-vdW-DF2 it grew the metal in 13 of 15 that did (7 if every adsorbate crowds every other, and 4 in RPBE), though two of those were only a Cu precursor's own decomposition. The count stayed at 13 until more of nitrogen's steps were added, which made it 14, but that came after these results had been seen, so the gain is no test. It grew the metal in just 2 of 12 more that had been set aside as poorer tests. It grew a conducting nitride in 2 of 10 that did, and only from 450 °C. Of 28 that gave an oxide, another nitride or nothing, it wrongly grew the conductor in 11 (4 with that crowding), and nothing in 14. With O₂ or O₃ as the only co-reactant, all 12 processes of Co, Cu, Ni and W really gave oxides, but it gave the metal in 7. It was off by a mean 122 K (23% of the absolute temperature; +89 K with its sign) in 11 lowest reported temperatures of growth, most of all on the nitrides, against 79 K for guessing their median. In 11 temperatures of decomposition, many only bounds and none on Cu or Ni, it was off by 264 K (51%; +264 K), or 135 K (26%; +84 K) with graphite, against 66 K. Those figures count as 650 °C the 2 that didn't grow below that, and the 7 that didn't decompose (1 with graphite).", "Against the tabulated enthalpies of 26 whole reactions of 12 precursors (halides, carbonyls and RuO₄), for each molecule of precursor, the mean absolute error was 1.57 eV (47% of the mean size) in rev-vdW-DF2, 1.59 (47%) in r²SCAN+rVV10, 1.94 (57%) in optB88-vdW and 1.76 (52%) in RPBE. Every one was too far uphill in every method, so the methods' spread doesn't show this error. VASP repeated three of them in all but RPBE, and was a further 0.05 to 0.36 eV uphill (2% to 13% of the error). In rev-vdW-DF2, 93 differences between them of over 0.3 eV (5.1 on average) were 15% off, and 95% had the right sign. So rev-vdW-DF2 missed our pass mark (0.5 eV and 15%). For 3 that burn two precursors' ligands, the mean absolute error was 5.53 eV (8.9% of the mean size) in rev-vdW-DF2, 4.46 (7.1%) in r²SCAN+rVV10, 5.67 (9.1%) in optB88-vdW and 4.88 (7.8%) in RPBE. So rev-vdW-DF2 missed our pass mark (the same).", "Against 15 barriers of small molecules on Ru, Rh, Ir and NiAl, derived from measurements (three are those of functionals that match molecular beams, one of them RPBE), the mean absolute error was 0.41 eV (46% of the mean size) in rev-vdW-DF2, 0.50 (55%) in r²SCAN+rVV10, 0.35 (39%) in optB88-vdW and 0.16 (18%) in RPBE. On average rev-vdW-DF2 put the 7 from the gas 0.56 eV (77%) too low, the 5 splittings on the surface 0.29 eV (31%) too low and the 3 recombinations 0.28 eV (22%) too high. In rev-vdW-DF2, 29 differences between them of over 0.2 eV (0.87 on average) were 58% off, and 86% had the right sign. So rev-vdW-DF2 missed our pass mark (0.2 eV and 25%, with differences under 50% off and 85% right in sign). RPBE met it. Trends between faces are barely tested. No measured case had a halogen, a precursor or a large ligand, or was on Mo or a silicide.", "Against 9 binding energies of H, O and small molecules on Ru, Rh and Ir, derived from measurements, the mean absolute error was 0.33 eV (29% of the mean size) in rev-vdW-DF2, 0.49 (43%) in r²SCAN+rVV10, 0.33 (29%) in optB88-vdW and 0.29 (25%) in RPBE. In rev-vdW-DF2, all of them were too strong. RPBE's error is mostly that of NH₃ and two alkanes, which it binds too weakly or not at all. In rev-vdW-DF2, 7 differences between them of over 0.2 eV (0.61 on average) were 25% off, and 100% had the right sign. So rev-vdW-DF2 missed our pass mark (0.2 eV and 25%, with differences under 50% off and 85% right in sign). Trends between faces are barely tested. No measured case had a halogen, a precursor or a large ligand, or was on Mo or a compound."], "this_network": {"fragments": 48, "steps": {"with a saddle": 59, "with no saddle on their lowest proposed path": 3, "with an estimated top": 4, "dropped, since a fragment of theirs falls apart by itself": 2}, "layers": 8}, "how_steps_are_given": "Each functional's list is the reaction energy and the barrier (electronic, in eV), and log10 of the rate constant per second at 200, 300 and 400 °C. All are for the bare face, and count from reactants that lie apart, so crowding changes them. A rate is the constant times each reactant's coverage, and a landing's is for one site at its dose's pressure. The bonds and the prefactor are rev-vdW-DF2's, and the prefactor goes with the electronic barrier at 300 °C. The lists of fastest steps rank only scissions, chosen transfers and desorption, and not additions or most other reverse steps, which may be faster.", "cycle": {"simulation": "rev-vdW-DF2's at 400 °C", "outcome": "no growth of TiSi2", "route": "A closed route for one unit of film, which doesn't run at any useful rate. It's pieced together from the commonest steps in any of that simulation's cycles, with a preference for taking up a co-reactant and for ordinary by-products.", "net": {"reaction": "TiI4(g) + 4 SiH2Cl2(g) → TiSi2(s) + SiCl2(g) + SiI2(g) + 6 HCl(g) + 2 HI(g)", "electronic energy, and free energy at 200, 300 and 400 °C with each gas at 1 bar, in eV": {"rev-vdW-DF2": [8.48, 5.09, 4.44, 3.79], "r²SCAN+rVV10": [9.66, 6.26, 5.62, 4.97], "optB88-vdW": [9.26, 5.86, 5.22, 4.57], "RPBE": [8.39, 4.99, 4.35, 3.7]}, "agreement": "The functionals agree on the sign at 300 °C, where they differ by up to 1.27 eV, or 26% of its mean size.", "by_other_methods": {"about": "Enthalpy at 298 K, partly from measurement. The gases and the solid's free atoms are in each method, in Gaussians, with rev-vdW-DF2's vibrations. The atoms condense by their elements' measured enthalpies of sublimation (CRC Handbook, 2000), and a compound forms from its elements in rev-vdW-DF2. It has no spin–orbit coupling, whose lowering of a heavy atom would put deposition further downhill. No rate or simulation uses it. Against the tabulated enthalpies of 12 reductions of gaseous halides and oxides by H₂, the mean absolute error was 0.46 eV (20% of the mean size) in ωB97M-V, 0.55 (23%) in ωB97M(2) and 0.35 (15%) in CCSD(T). So ωB97M-V missed our pass mark (0.5 eV and 15%). On the 26 reactions by which the slabs' methods were checked, the mean absolute error was 0.72 eV (21% of the mean size) in ωB97M-V, 0.85 (25%) in ωB97M(2) and 0.32 (9.4%) in CCSD(T). On the 3 that burn ligands, the mean absolute error was 1.68 eV (2.7% of the mean size) in ωB97M-V, 1.68 (2.7%) in ωB97M(2) and 0.32 (2.1%) in CCSD(T) (on the 1 that gave a value). No scored case had Rh or Ir.", "enthalpy_at_25_°C_eV": {"CCSD(T)": 8.18, "ωB97M-V": 7.47, "ωB97M(2)": 8.48}}}, "doses": [{"dose": "TiI4", "sum": "TiI4(g) + 3 Si* → TiSi2(s) + SiI2(g) + 2 I*", "steps": [{"step": "TiI4(g) → TiI4*", "rev-vdW-DF2": [-2.01, 0.0, 3.5, 3.5, 3.5], "r²SCAN+rVV10": [-2.07, 0.0, 3.5, 3.5, 3.5], "optB88-vdW": [-1.94, 0.0, 3.5, 3.5, 3.5], "RPBE": [-0.15, 0.0, -0.7, -0.7, -0.7]}, {"step": "TiI4* + Si* → TiI3* + SiI*", "rev-vdW-DF2": [-0.37, 0.41, 8.0, 8.7, 9.3], "r²SCAN+rVV10": [-0.27, 0.42, 7.9, 8.7, 9.3], "optB88-vdW": [-0.18, 0.37, 8.5, 9.2, 9.6], "RPBE": [-0.54, 0.13, 11.0, 11.2, 11.4], "bonds_at_the_saddle": "Ti–I 3.54 Å, I–Si 2.56 Å", "log10_prefactor": 12.4}, {"step": "TiI3* → TiI2* + I*", "rev-vdW-DF2": [-0.39, 0.24, 9.9, 10.4, 10.7], "r²SCAN+rVV10": [-0.5, 0.29, 9.4, 10.0, 10.3], "optB88-vdW": [-0.39, 0.24, 10.0, 10.4, 10.7], "RPBE": [-0.57, 0.18, 10.6, 10.9, 11.1], "bonds_at_the_saddle": "Ti–I 3.08 Å", "log10_prefactor": 12.5}, {"step": "TiI2* → TiI* + I*", "rev-vdW-DF2": [-0.17, 0.41, 8.0, 8.7, 9.3], "r²SCAN+rVV10": [-0.29, 0.45, 7.6, 8.4, 9.0], "optB88-vdW": [-0.18, 0.41, 8.0, 8.8, 9.3], "RPBE": [-0.21, 0.45, 7.5, 8.4, 9.0], "bonds_at_the_saddle": "Ti–I 2.97 Å", "log10_prefactor": 12.4}, {"step": "TiI* → Ti* + I*", "rev-vdW-DF2": [0.5, 0.76, 4.2, 5.6, 6.6], "r²SCAN+rVV10": [0.49, 0.85, 3.2, 4.8, 5.9], "optB88-vdW": [0.58, 0.79, 3.8, 5.3, 6.3], "RPBE": [0.71, 1.06, 1.0, 2.9, 4.3], "bonds_at_the_saddle": "Ti–I 3.01 Å", "log10_prefactor": 12.3}, {"step": "SiI* + I* → SiI2*", "rev-vdW-DF2": [0.86, 0.86, 3.2, 4.8, 6.0], "r²SCAN+rVV10": [1.04, 1.04, 1.3, 3.2, 4.6], "optB88-vdW": [0.79, 0.79, 4.0, 5.5, 6.5], "RPBE": [0.97, 0.98, 2.0, 3.8, 5.1], "bonds_at_the_saddle": "Si–I 3.16 Å", "log10_prefactor": 12.4}, {"step": "SiI2* → SiI2(g)", "rev-vdW-DF2": [2.36, 2.36, -7.1, -2.9, 0.0], "r²SCAN+rVV10": [2.58, 2.58, -9.4, -4.8, -1.6], "optB88-vdW": [2.27, 2.27, -6.1, -2.1, 0.7], "RPBE": [1.3, 1.3, 4.2, 6.5, 8.0], "log10_prefactor": 17.9}, {"step": "Ti* → Ti(s)", "reaction_energy_eV": {"rev-vdW-DF2": 0.47, "r²SCAN+rVV10": 0.6, "optB88-vdW": 0.43, "RPBE": 0.49}}, {"step": "1/2 Ti(s) + Si* → 1/2 TiSi2(s)", "times": "2", "reaction_energy_eV": {"rev-vdW-DF2": -0.81, "r²SCAN+rVV10": -0.82, "optB88-vdW": -0.71, "RPBE": -0.78}}]}, {"dose": "SiH2Cl2", "sum": "4 SiH2Cl2(g) + 2 I* → SiCl2(g) + 6 HCl(g) + 2 HI(g) + 3 Si*", "steps": [{"step": "SiH2Cl2(g) → SiH2Cl2*", "times": "4", "rev-vdW-DF2": [-0.33, 0.0, 4.9, 4.8, 4.6], "r²SCAN+rVV10": [-0.33, 0.0, 4.9, 4.9, 4.6], "optB88-vdW": [-0.41, 0.0, 4.9, 4.9, 4.8], "RPBE": [0.16, 0.16, 0.0, 0.5, 0.9]}, {"step": "SiH2Cl2* → SiHCl2* + H*", "times": "4", "note": "Its lowest proposed path had no saddle. Any further barrier is the height of a pose on that path over the lowest one.", "rev-vdW-DF2": [-1.03, 0.04, 12.2, 12.4, 12.4], "r²SCAN+rVV10": [-1.17, 0.05, 12.1, 12.2, 12.3], "optB88-vdW": [-0.89, 0.09, 11.7, 11.9, 12.0], "RPBE": [-0.62, 0.23, 10.2, 10.6, 11.0], "log10_prefactor": 12.7}, {"step": "SiHCl2* → SiCl2* + H*", "times": "4", "rev-vdW-DF2": [-0.21, 0.46, 8.7, 9.5, 10.0], "r²SCAN+rVV10": [-0.31, 0.57, 7.6, 8.5, 9.2], "optB88-vdW": [-0.16, 0.48, 8.5, 9.3, 9.9], "RPBE": [-0.25, 0.52, 8.2, 9.0, 9.6], "bonds_at_the_saddle": "Si–H 2.22 Å", "log10_prefactor": 13.6}, {"step": "SiCl2* → SiCl* + Cl*", "times": "3", "rev-vdW-DF2": [-0.72, 0.4, 8.2, 9.0, 9.5], "r²SCAN+rVV10": [-0.73, 0.6, 6.2, 7.3, 8.0], "optB88-vdW": [-0.6, 0.45, 7.7, 8.5, 9.1], "RPBE": [-0.56, 0.66, 5.4, 6.7, 7.5], "bonds_at_the_saddle": "Si–Cl 2.38 Å", "log10_prefactor": 12.5}, {"step": "SiCl2* → SiCl2(g)", "rev-vdW-DF2": [2.13, 2.13, -4.8, -1.1, 1.5], "r²SCAN+rVV10": [2.53, 2.53, -9.1, -4.6, -1.5], "optB88-vdW": [2.08, 2.08, -4.3, -0.7, 1.9], "RPBE": [1.49, 1.49, 2.0, 4.5, 6.3], "log10_prefactor": 17.6}, {"step": "SiCl* → Cl* + Si*", "times": "3", "rev-vdW-DF2": [-0.18, 0.71, 5.0, 6.3, 7.2], "r²SCAN+rVV10": [-0.22, 0.82, 3.9, 5.4, 6.4], "optB88-vdW": [-0.23, 0.74, 4.7, 6.0, 7.0], "RPBE": [0.05, 0.78, 4.3, 5.7, 6.7], "bonds_at_the_saddle": "Si–Cl 2.57 Å", "log10_prefactor": 12.6}, {"step": "Cl* + H* → HCl*", "times": "6", "rev-vdW-DF2": [1.66, 1.71, -4.5, -1.3, 0.9], "r²SCAN+rVV10": [1.87, 1.92, -6.7, -3.1, -0.7], "optB88-vdW": [1.63, 1.7, -4.3, -1.2, 1.0], "RPBE": [1.31, 1.49, -2.0, 0.7, 2.6], "bonds_at_the_saddle": "Cl–H 1.43 Å", "log10_prefactor": 13.7}, {"step": "HCl* → HCl(g)", "times": "6", "rev-vdW-DF2": [0.25, 0.25, 11.9, 12.2, 12.4], "r²SCAN+rVV10": [0.24, 0.24, 11.9, 12.2, 12.4], "optB88-vdW": [0.28, 0.28, 11.5, 11.9, 12.2], "RPBE": [0.01, 0.01, 13.0, 13.1, 13.1], "log10_prefactor": 14.4}, {"step": "H* + I* → HI*", "times": "2", "rev-vdW-DF2": [1.84, 1.86, -5.7, -2.2, 0.2], "r²SCAN+rVV10": [2.05, 2.08, -8.0, -4.1, -1.4], "optB88-vdW": [1.78, 1.8, -5.0, -1.7, 0.7], "RPBE": [1.52, 1.54, -2.2, 0.7, 2.7], "bonds_at_the_saddle": "I–H 1.65 Å", "log10_prefactor": 14.2}, {"step": "HI* → HI(g)", "times": "2", "rev-vdW-DF2": [0.26, 0.26, 11.8, 12.1, 12.3], "r²SCAN+rVV10": [0.26, 0.26, 11.9, 12.2, 12.4], "optB88-vdW": [0.3, 0.3, 11.3, 11.7, 12.0], "RPBE": [-0.07, 0.0, 13.0, 13.1, 13.1], "log10_prefactor": 14.4}]}]}, "competing_reactions": {"fastest_steps_of_each_reactant_and_ligand": {"TiI4*": [{"step": "TiI4* → TiI3* + I*", "rev-vdW-DF2": [-0.66, 0.03, 12.6, 12.7, 12.7], "r²SCAN+rVV10": [-0.62, 0.08, 12.0, 12.2, 12.3], "optB88-vdW": [-0.51, 0.13, 11.6, 11.8, 12.0], "RPBE": [-0.58, 0.06, 12.3, 12.4, 12.5], "bonds_at_the_saddle": "Ti–I 3.59 Å", "log10_prefactor": 12.9}, {"step": "TiI4* + Si* → TiI3* + SiI*", "values": "as above"}, {"step": "TiI4* → TiI4(g)", "rev-vdW-DF2": [2.01, 2.01, -2.5, 1.0, 3.4], "r²SCAN+rVV10": [2.07, 2.07, -3.2, 0.4, 3.0], "optB88-vdW": [1.94, 1.94, -1.8, 1.6, 4.0], "RPBE": [0.15, 0.15, 13.0, 13.1, 13.1], "log10_prefactor": 18.6}], "SiH2Cl2*": [{"step": "SiH2Cl2* → SiH2Cl2(g)", "rev-vdW-DF2": [0.33, 0.33, 12.7, 13.1, 13.1], "r²SCAN+rVV10": [0.33, 0.33, 12.7, 13.1, 13.1], "optB88-vdW": [0.41, 0.41, 11.8, 12.4, 12.7], "RPBE": [-0.16, 0.0, 13.0, 13.1, 13.1], "log10_prefactor": 15.9}, {"step": "SiH2Cl2* → SiHCl2* + H*", "values": "as above"}, {"step": "SiH2Cl2* → SiH2Cl* + Cl*", "note": "Its top is the highest of several saddles.", "rev-vdW-DF2": [-1.32, 0.3, 8.7, 9.2, 9.5], "r²SCAN+rVV10": [-1.44, 0.41, 7.5, 8.2, 8.7], "optB88-vdW": [-1.19, 0.47, 7.0, 7.8, 8.3], "RPBE": [-0.82, 0.83, 3.1, 4.6, 5.6], "bonds_at_the_saddle": "Cl–Si 2.56 Å", "log10_prefactor": 11.8}]}, "the_precursor_alone": {"about": "One dose and purge of the precursor on the clean face at 400 °C, in rev-vdW-DF2's simulation.", "gases_given_off_less_taken_up_per_nm2": {"TiI4(g)": -0.99, "TiI3(g)": 0.54, "SiI2(g)": 0.014, "I2(g)": 0.013, "I(g)": 0.0056}, "left_on_each_nm2": {"Si*": 3.8, "I*": 2.2}, "one_of_its_routes": "TiI4(g) → TiI3(g) + I*", "steps": [{"step": "TiI4(g) → TiI4*", "values": "as above"}, {"step": "TiI4* → TiI3* + I*, with no saddle by assumption", "note": "Many starts of TiI4* fell apart as they relaxed on the learned potential PET-MAD, so the simulation lets it split and rejoin with no saddle, beside any path that has one. DFT didn't test that.", "reaction_energy_eV": {"rev-vdW-DF2": -0.66, "r²SCAN+rVV10": -0.62, "optB88-vdW": -0.51, "RPBE": -0.58}}, {"step": "TiI3* → TiI3(g)", "rev-vdW-DF2": [3.08, 3.08, -13.6, -8.1, -4.3], "r²SCAN+rVV10": [2.84, 2.84, -11.2, -6.1, -2.5], "optB88-vdW": [2.88, 2.88, -11.5, -6.4, -2.8], "RPBE": [1.33, 1.33, 4.9, 7.2, 8.8], "log10_prefactor": 18.9}]}, "by_thermodynamics": {"about": "Each reactant's most favourable overall reaction by itself or with the film, whatever its rate, among the calculated solids and this network's gases, by rev-vdW-DF2's free energy at 300 °C.", "TiI4": "none", "SiH2Cl2": {"reaction": "1/2 TiSi2(s) + SiH2Cl2(g) → 2 Si(s) + 1/2 TiCl4(g) + H2(g)", "electronic energy, and free energy at 200, 300 and 400 °C with each gas at 1 bar, in eV": {"rev-vdW-DF2": [-0.24, -0.46, -0.5, -0.54], "r²SCAN+rVV10": [-0.2, -0.42, -0.46, -0.5], "optB88-vdW": [-0.43, -0.65, -0.69, -0.73], "RPBE": [-0.13, -0.35, -0.39, -0.43]}, "agreement": "The functionals agree on the sign at 300 °C, where they differ by up to 0.30 eV, or 59% of its mean size."}}, "decomposition_in_the_gas": {"method": "Single points in Gaussian bases in our DFT code, on PBE0-D3(BJ) structures, for the single steps that a search with the learned potential OrbMol-v2 found likeliest. Saddles have transition-state theory's rates, and bonds that break without one a ceiling, from rejoining at every collision. The rates are for 10 Pa of the vapour in 100 Pa of N2, and are forward ones alone, so less is lost where the products rejoin. Surfaces, chains and routes of several steps aren't counted, and can be far faster. Against 5 measured rates of silanes' and aluminium alkyls' eliminations at high pressure, the rates were off by a mean factor of 18.1 in ωB97M-V, 19.8 in PBE0-D3(BJ) and 86.0 in r²SCAN-D4. As free-energy barriers, in ωB97M-V, 8 differences between them of over 0.2 eV (0.68 on average) were 29% off, and 100% had the right sign. So ωB97M-V missed our pass mark (tenfold, with differences under 50% off and 85% right in sign). No transition metal's rate was checked, nor the slowing at low pressure. These rates aren't in the simulation.", "TiI4": {"fastest_at_400_°C": "TiI4 → TiI3 + I", "doubts": ["Some of these results are doubtful; see the notes after them."], "log10 of a ceiling on the calculated channels' forward rate per second at 200, 300 and 400 °C": {"ωB97M-V": [-5.8, -2.7, -0.6], "PBE0-D3(BJ)": [-9.5, -5.7, -3.1], "r²SCAN-D4": [-12.3, -7.9, -4.9], "ωB97M(2)": [-12.8, -8.3, -5.2], "CCSD(T)": [-11.4, -7.2, -4.3]}, "notes_on_the_results": {"doubts": ["ωB97M-V's energy of TiI4 → TiI3 + I is 59 kJ/mol below CCSD(T)'s 280 (both electronic), so the main value is unsure."]}}, "SiH2Cl2": {"fastest_at_400_°C": "SiH2Cl2 → SiHCl + HCl", "log10 of the calculated channels' forward rate per second at 200, 300 and 400 °C": {"ωB97M-V": [-18.9, -13.3, -9.4], "PBE0-D3(BJ)": [-17.4, -12.1, -8.4], "r²SCAN-D4": [-18.2, -12.7, -8.9], "ωB97M(2)": [-19.7, -14.0, -10.0], "CCSD(T)": [-19.3, -13.6, -9.7]}}}}, "simulated_growth": {"about": "Simulated every 25 °C. Growth is the metal's atoms a nm² in the last cycle, and counts from 0.15. It's unlimited, as in chemical vapour deposition, if it's over 30 or if a dose of the precursor by itself still deposits over a quarter as much after 200 to 1,900 s of it, on the shared steps, which lack any traps or routes that this cycle's add. That deposit may then still be changing, by tenfold or more. What one reactant deposits otherwise is named at about that share, and etching is a net loss of the metal. Such rates assume an endless supply of gas. Self-limited growth needn't be saturated, since the cycle may clear the residues that stop a reactant by itself. A window is where growth is self-limited, the metal's share of the deposit is within 9 at.% of the film's, the precursor doesn't go on depositing with its residues, and no foreign solid is named. One is named only if it's favoured at the end of every dose (in unlimited growth, of the precursor's), among the elements and the incomplete set of compounds, nearly all binary, that were calculated. The face also has to hold over one atom a nm² of each of its foreign elements, even if only in whole ligands, so a solid may be favoured within a window too. Of several, the one that gains most for each of its atoms is named, though another may be more stable. All four functionals put every checked deposition from a halide, a carbonyl or RuO4 too far uphill, by about half of its enthalpy's mean size, so a lack of growth, or etching, may be false even where they agree.", "doubt": "Up to 400 °C the film is etched as TiI3 (which is assumed to be as volatile as TiBr3) in only some functionals (400 °C in RPBE), so that may be their error.", "rev-vdW-DF2": {"outcomes": {"50 to 200 °C": "no growth of TiSi2, with solid TiCl3 favoured", "225 to 450 °C": "no growth of TiSi2", "475 to 525 °C": "etching", "550 to 650 °C": "etching; a dose converts or removes nearly all of the main solid within reach, so the amounts may depend on that assumed depth"}, "°C": [100, 150, 200, 250, 300, 350, 400], "Ti in a cycle": [0, 0, 0, 0, 0, 0.016, 0.051], "Si in a cycle": [0, 0, 0, 0, 0.0059, 0.032, 0.1], "Ti from the precursor alone": [0.014, 0, 0, 0, 0, -0.016, "etches all within reach"], "still_changing_in_the_last_cycle": "100 °C", "at_400_°C_where_the_cycles_give_no_growth": {"left_on_each_nm2": {"Si*": 13, "I*": 3.5, "SiI*": 0.15}, "most_limiting_step": "2 I* → I2(g), in the dose and purge of TiI4. Its barrier on the bare face is 3.39 eV. Made ten times faster both ways, it raises the growth a few cycles later from 0.051 to 0.3, the most of 21 tried that pile up no residue. Over the last 20 of 200 more cycles the mean growth is 0.3 with that haste, and 0.051 without."}}, "r²SCAN+rVV10": {"outcomes": {"50 to 250 °C": "no growth of TiSi2, with solid TiCl3 favoured", "275 to 375 °C": "no growth of TiSi2", "400 to 500 °C": "etching", "525 to 650 °C": "etching; a dose converts or removes nearly all of the main solid within reach, so the amounts may depend on that assumed depth"}, "°C": [100, 150, 200, 250, 300, 350, 400], "Ti in a cycle": [0, 0, 0, 0, -0.011, -0.045, -0.23], "Si in a cycle": [0.0076, 0, 0.006, 0, -0.023, -0.091, -0.45], "Ti from the precursor alone": [0, 0, 0, -0.015, -0.013, "etches all within reach", "etches all within reach"], "at_375_°C_where_the_cycles_give_no_growth": {"left_on_each_nm2": {"Si*": 10, "I*": 4.6, "SiI*": 0.93, "Cl*": 0.17}}}, "optB88-vdW": {"outcomes": {"50 to 200 °C": "no growth of TiSi2, with solid TiCl3 favoured", "225 to 400 °C": "no growth of TiSi2", "425 to 450 °C": "etching", "475 to 650 °C": "etching; a dose converts or removes nearly all of the main solid within reach, so the amounts may depend on that assumed depth"}, "°C": [100, 150, 200, 250, 300, 350, 400], "Ti in a cycle": [0, 0, 0, 0, 0, 0, -0.059], "Si in a cycle": [0, 0, 0, 0, 0, 0, -0.12], "Ti from the precursor alone": [0.0084, 0, 0, 0, 0, -0.026, "etches all within reach"], "at_400_°C_where_the_cycles_give_no_growth": {"left_on_each_nm2": {"Si*": 13, "I*": 2.2}}}, "RPBE": {"outcomes": {"50 to 375 °C": "no growth of TiSi2", "400 to 575 °C": "etching", "600 to 625 °C": "no growth of TiSi2", "650 °C": "self-limited growth, off the film's composition"}, "°C": [100, 150, 200, 250, 300, 350, 400], "Ti in a cycle": [0, 0, -0.013, -0.015, -0.032, -0.082, -0.16], "Si in a cycle": [0, 0, 0, -0.029, -0.064, -0.17, -0.32], "Ti from the precursor alone": [0, 0, -0.011, -0.014, -0.026, "etches all within reach", "etches all within reach"], "still_changing_in_the_last_cycle": "225 °C", "at_375_°C_where_the_cycles_give_no_growth": {"left_on_each_nm2": {"Si*": 3.8, "I*": 0.18}}}, "rev-vdW-DF2, if every adsorbate crowds every other": {"50 to 125 °C": "no growth of TiSi2", "150 to 175 °C": "no growth of TiSi2, with solid TiCl3 favoured", "200 to 450 °C": "no growth of TiSi2", "475 to 525 °C": "etching", "550 to 650 °C": "etching; a dose converts or removes nearly all of the main solid within reach, so the amounts may depend on that assumed depth"}, "rev-vdW-DF2, if a metal atom can join or leave the film with one halogen, as at a kink": {"50 to 175 °C": "no growth of TiSi2, with solid TiCl3 favoured", "200 to 450 °C": "no growth of TiSi2", "475 to 525 °C": "etching", "550 to 650 °C": "etching; a dose converts or removes nearly all of the main solid within reach, so the amounts may depend on that assumed depth"}}, "one_simulated_cycle": {"about": "Cycle 5 of rev-vdW-DF2's simulation at 400 °C, on each nm². Only the largest amounts are given.", "doses": [{"dose": "TiI4", "gases_given_off_less_taken_up": {"SiI2(g)": 2.1, "TiI4(g)": -1.3, "TiI3(g)": 0.18, "I2(g)": 0.12, "I(g)": 0.017}, "left_after_its_purge": {"Si*": 8.3, "I*": 3.7, "SiI*": 0.16}, "change_in_solids": {"TiSi2(s)": 1.1}}, {"dose": "SiH2Cl2", "gases_given_off_less_taken_up": {"SiH2Cl2(g)": -370, "H2(g)": 370, "SiCl2(g)": 370, "TiCl4(g)": 1.1, "HI(g)": 0.17, "HCl(g)": 0.16, "SiI2(g)": 0.036}, "left_after_its_purge": {"Si*": 13, "I*": 3.5, "SiI*": 0.15}, "change_in_solids": {"TiSi2(s)": -1.1}}]}, "simulated_window_up_to_400_°C": {"rev-vdW-DF2": "none", "r²SCAN+rVV10": "none", "optB88-vdW": "none", "RPBE": "none", "agreement": "No functional has one.", "rev-vdW-DF2, if every adsorbate crowds every other": "none", "rev-vdW-DF2, if a metal atom can join or leave the film with one halogen, as at a kink": "none"}}